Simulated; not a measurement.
{"formula": "LaCu2In", "space_group": "Fm-3m", "property": "surface energy and work function", "of": {"face": "(1 0 0)", "termination": "half a plane of Cu, with LaIn at 1.71 Å beneath it as cut"}, "method": {"name": "r²SCAN on a slab", "program": "dft", "known_error": "In our r²SCAN tests, work functions were 0.2 eV too low on average and up to 0.7 (37 faces of 16 crystals), and five elements' mean surface energies within 21% of measurement; compounds' are untested."}, "notes": ["The surface stress is rough: in our test on one face of a metal, it went from 0.8 to 1.9 N/m with the mesh and the thickness.", "The cut leaves half of one plane on each side, and a face that ends in a whole plane can have very different values.", "The cut breaks 17.0 Cu–Cu (3.43 Å), 17.0 Cu–In (2.97 Å), 17.0 La–Cu (2.97 Å) and 8.5 La–In (3.43 Å) bonds per nm², for the two new faces together.", "The slab is bare and stoichiometric. A learned potential (PET-OMat) chose its cut and starting positions, from which r²SCAN relaxed it. A reconstruction may have been missed, and no other thickness was tried.", "The remaining notes are on the crystal's structure and ground state.", "A real form can lie above another if it is made at high pressure or temperature. DFT can also misrank two forms, as r²SCAN puts rutile above anatase, and hcp Co above bcc."], "caution": "Some of these results are doubtful; see the notes after them.", "values": {"surface_energy_J_per_m2": 1.02, "work_function_eV": 3.82, "tensile_surface_stress_averaged_over_directions_N_per_m": 1.5, "outer_atoms_move_out_from_slab_middle_A": {"Cu": 0.2}}, "structure": {"cell": {"a": 6.852}, "sites": [["La", "4a", 0, 0, 0], ["Cu", "8c", 0.25, 0.25, 0.25], ["In", "4b", 0.5, 0.5, 0.5]], "relaxed_in": "r²SCAN", "starting_structure": "a measured one from the Crystallography Open Database", "slab": {"atoms": 40, "thickness_A": 17.1, "surface_cell": {"a": 4.84, "b": 9.69, "gamma": 90.0}}}, "ground_state": {"method": "r²SCAN", "program": "dft", "energy_above_hull_meV_per_atom": 68, "magnetic_order": "none"}, "notes_on_the_results": {"notes": ["Relaxing forms new Cu–Cu bonds of 2.36 Å in place of severed ones.", "It moves Cu atoms by up to 2.8 Å, so the values are of a face that has rearranged, and may no longer end as it was cut.", "Another cut of this face gives 0.98 J/m², as the mean of its two sides.", "The remaining notes are on the crystal's structure and ground state.", "Another structure of this formula, one from Alexandria in space group Pmma, lies 32 meV per atom below the crystal."]}, "run_times": {"this_property": ["The learned potential PET-OMat, first guess at the structure, which DFT may not use (4 atoms): 11 s on 4 vCPUs (Intel Xeon).", "The learned potential PET-OMat, screening and relaxations of candidate slabs, 3 runs (at most 112 atoms): from 40 s (1 face) to 2.5 min (8 faces) on 16 vCPUs, summing to 4.4 min.", "r²SCAN relaxation in a fixed cell, 2 runs (cell with vacuum): 67 s (16 atoms, 64 k-points, 5 steps) and 2.0 min (24 atoms, 48 k-points, 6 steps) on 4 vCPUs (Intel Xeon 6975P-C).", "r²SCAN relaxation in a fixed cell, 3 runs (cell with vacuum): from 2.1 min (32 atoms, 40 k-points, 5 steps) to 3.9 min (40 atoms, 32 k-points, 7 steps) on 16 vCPUs (AMD EPYC), summing to 8.2 min.", "r²SCAN single point, 4 runs: from 21 s (4 atoms, 2,448 k-points) to 2.8 min (24 atoms, 96 k-points, cell with vacuum) on 4 vCPUs (Intel Xeon), summing to 4.8 min.", "r²SCAN single point, 6 runs: from 14 s (16 atoms, 144 k-points, cell with vacuum) to 3.2 min (40 atoms, 72 k-points, cell with vacuum) on 16 vCPUs (AMD EPYC), summing to 9.1 min.", "Together these used 6.3 vCPU-hours.", "These runs were for 5 cuts of its faces together."]}}